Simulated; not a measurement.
{"formula": "RhPd3Si2", "space_group": "Pmc2_1", "property": "plasma frequency and Fermi velocity", "method": {"name": "r²SCAN", "program": "The DFT code and BoltzTraP2 26.3.1", "known_error": "In our tests on 28 metals, its plasma frequencies missed the measured ones by 13% in the median and were mostly too high, most of all in the magnets Fe and FeSn, at 1.7 and 2.6 times the measured."}, "notes": ["BoltzTraP2 interpolated the bands from 220 irreducible k-points. The sums over the Fermi surface are at 300 K, without spin–orbit coupling. The plasma frequency is Drude's, unscreened. All electrons are taken to have one mean free path λ, which isn't calculated. Correlations that make electrons heavier are left out."], "structure": {"cell": {"a": 3.82, "b": 7.37, "c": 5.913}, "sites": [["Rh", "2a", 0, 0.081, 0], ["Pd", "2a", 0, 0.321, 0.3826], ["Pd", "2b", 0.5, 0.1852, 0.6695], ["Pd", "2b", 0.5, 0.4172, 0.0592], ["Si", "2a", 0, 0.3637, 0.7925], ["Si", "2b", 0.5, 0.1246, 0.2649]], "relaxed_in": "r²SCAN", "starting_structure": "a calculated one from the Alexandria database"}, "values": {"plasma_frequency_eV": 3.22, "rms_fermi_velocity_1e5_m_per_s": 4.89, "resistivity_times_mean_free_path_1e-16_ohm_m2": 25.1, "lowest_plasma_frequency_eV": 2.19, "highest_plasma_frequency_eV": 3.96, "resistivity_times_mean_free_path_along_best_axis_1e-16_ohm_m2": 17.8, "resistivity_times_mean_free_path_along_worst_axis_1e-16_ohm_m2": 46.3}, "ground_state": {"method": "r²SCAN", "program": "dft", "energy_above_hull_meV_per_atom": 15, "magnetic_order": "none"}, "notes_on_the_results": {"notes": ["The plasma frequency is 3.96 eV along a, 3.25 along c and 2.19 along b, with a root mean square of 3.22. On their own k-mesh, these sums have 0.23 states per eV and atom at the Fermi level.", "The resistivity times λ is 17.8 × 10⁻¹⁶ Ω m² along a, 24.1 along c and 46.3 along b, with a harmonic mean of 25.1."]}, "run_times": {"this_property": ["r²SCAN single point with band energies, 3 runs (12 atoms, 280 k-points): from 13 s (bands at 90 k-points) to 27 s (bands at 320 k-points) on 16 vCPUs (AMD EPYC), summing to 61 s.", "BoltzTraP2, band interpolation and Boltzmann transport, 2 runs (12 atoms, 6 bands): 6 s (90 irreducible k-points) and 7 s (220 irreducible k-points) on 4 vCPUs (AMD EPYC).", "Together these used 17 vCPU-minutes."]}}